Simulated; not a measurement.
{"formula": "BiMnPa2O8", "space_group": "I-4", "property": "electric field gradients and quadrupole couplings", "method": {"name": "r²SCAN", "program": "dft", "known_error": "In our tests on 74 crystals, none a known magnet or with a U, 83 quadrupole couplings lay typically 10% from the measured ones, but small ones can be far off, and in four salts with nearly degenerate d orbitals Fe's Mössbauer splittings were mostly 1.6 to 3 times too large."}, "notes": ["The gradients are for atoms at rest. Vzz is the tensor's principal value of largest size. A coupling is the size of eQVzz/h, for the isotope's tabulated quadrupole moment Q (Stone, IAEA, INDC(NDS)-0833, 2021, and for Bi arXiv:2503.19488). A site's number counts its element's sites in the structure's order. The gradients are calculated with harder PAW data than usual, which can change the gradients at elements other than Bi by about a tenth.", "Spin–orbit coupling is left out, which can move the gradients at and beside Bi and Pa. In our tests it moved some heavy elements' by next to nothing, and Bi's in Bi₂Se₃ by over half.", "The gradients are those of the magnetic state, whose order, uneven filling of the orbitals or slight distortion can give a site a gradient or an asymmetry that the structure's symmetry forbids. Where it makes a site's atoms differ, the largest is given. An NQR line leaves out the hyperfine field of that order, which would split it.", "The remaining notes are on the crystal's structure and ground state.", "Few compounds of Pa have been made, so a missing competing phase is likelier than usual.", "r²SCAN can choose the wrong magnetic order, or give one to a crystal that really has none."], "caution": "Some of these results are doubtful; see the notes after them.", "structure": {"cell": {"a": 5.403, "c": 10.886}, "sites": [["Bi", "2a", 0, 0, 0], ["Mn", "2c", 0, 0.5, 0.25], ["Pa", "2b", 0, 0, 0.5], ["Pa", "2d", 0, 0.5, 0.75], ["O", "8g", 0.1886, 0.2938, 0.5936], ["O", "8g", 0.2056, 0.2615, 0.3343]], "relaxed_in": "r²SCAN", "starting_structure": "a calculated one from the Alexandria database"}, "values": {"sites": {"Bi": {"Vzz_1e21_V_per_m2": 16.6, "asymmetry": 0.0, "Vzz_axis": "along c", "isotope": "209Bi", "quadrupole_coupling_size_MHz": 169, "highest_NQR_line_MHz": 28.2}, "Mn": {"Vzz_1e21_V_per_m2": -5.22, "asymmetry": 0.0, "isotope": "55Mn", "quadrupole_coupling_size_MHz": 41.6, "highest_NQR_line_MHz": 12.5}, "Pa1": {"Vzz_1e21_V_per_m2": null}, "Pa2": {"Vzz_1e21_V_per_m2": null}, "O1": {"Vzz_1e21_V_per_m2": 2.49, "asymmetry": 0.67, "isotope": "17O", "quadrupole_coupling_size_MHz": 1.54, "highest_NQR_line_MHz": 0.431}, "O2": {"Vzz_1e21_V_per_m2": 3.31, "asymmetry": 0.24, "isotope": "17O", "quadrupole_coupling_size_MHz": 2.05, "highest_NQR_line_MHz": 0.608}}}, "ground_state": {"method": "r²SCAN", "program": "dft", "energy_above_hull_meV_per_atom": 113, "magnetic_order": "ferromagnetic", "kind_of_order_is_decided_in_this_method": false}, "notes_on_the_results": {"notes": ["In 10²¹ V/m², Vzz comes out as +23.8 (asymmetry 0.00) at Pa1 and −22.7 (asymmetry 0.00) at Pa2. That isn't given as a value, since the f shell may be partly filled, and this calculation can't be relied on for which of its orbitals are filled.", "By Löwdin's projections, Bi's p orbital along the axis of Vzz holds 0.48 electrons, and the two across it 0.50 each on average. These counts move charge from anions to cations, so they compare only between sites with like neighbours, and to about 0.03 electron. In our tests an imbalance of under 0.2 electron followed the gradient poorly.", "The remaining notes are on the crystal's structure and ground state.", "The magnetic order is undecided, since the lowest states are too close to rank with confidence.", "The gap depends on the order: in r²SCAN and on the same k-points, another state, with opposed spins and no net moment, has a gap that is 0.20 eV wider.", "Without a U, the gap in r²SCAN of a compound with moments on an open d shell can be several times too narrow."]}, "run_times": {"this_property": ["r²SCAN single point with electric field gradients (12 atoms, 256 k-points, spin-polarised, 800 eV cutoff): 2.0 min on 4 vCPUs (AMD EPYC).", "r²SCAN single point (12 atoms, 256 k-points, spin-polarised): 41 s on 4 vCPUs (AMD EPYC).", "Together these used 11 vCPU-minutes."]}}